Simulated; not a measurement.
{"formula": "Ni2ZnSn", "space_group": "Fm-3m", "property": "optical response and colour of a metal", "method": {"name": "r²SCAN", "program": "dft", "known_error": "In our tests on 21 metals, its reflectance near 633 nm missed the measured one by 4 percentage points in the median, but by 19 to 28 in copper, TiN and AuAl₂, and in an earlier test by 38 in VN."}, "notes": ["The spectrum is that of independent particles, without local fields or spin–orbit coupling. The free electrons' damping isn't calculated, but taken as 0.1 eV. The transitions between bands are smeared by 0.1 eV, and their lifetimes, which would smooth peaks and dips, are left out.", "A reflectance is a flat surface's at normal incidence, and the colour is that of its mirror reflection in daylight. They and ε are means over polarisations. The film is free-standing and has that mean ε, and the sunlight is AM1.5G. The sphere is far smaller than the wavelength, and a value for a range is a mean over photon energy. The dip is the lowest clear local minimum from 390 to 750 nm, and its place is only rough.", "The lowest plasmon is taken as the first energy at which ε₁ rises through zero with an ε₂ under 2, or under 5 if that zero is sharp. The strongest peak of energy loss can lie far higher. Over 8 eV ε₁ often grazes zero, so the plasmon can be many eV wide, and another zero could have counted. Its energy hasn't been tested against measurement."], "structure": {"cell": {"a": 5.988}, "sites": [["Ni", "8c", 0.25, 0.25, 0.25], ["Zn", "4a", 0, 0, 0], ["Sn", "4b", 0.5, 0.5, 0.5]], "relaxed_in": "r²SCAN", "starting_structure": "a calculated one from the Alexandria database"}, "values": {"unscreened_plasma_energy_of_free_electrons_eV": 7.1, "lowest_plasmon_eV": 14.47, "interband_onset_eV": null, "reflectance_percent": {"450 nm": 42, "550 nm": 44, "633 nm": 35, "650 nm": 35}, "permittivity_at_633_nm": {"ε1": 3.0, "ε2": 8.7}, "dip_in_reflectance": {"wavelength_nm": 640, "reflectance_percent": 35}, "interband_ε2": {"0.5 eV": 1.2, "0.75 eV": 0.63, "1 eV": 1.6, "1.25 eV": 3.7, "1.5 eV": 5.7, "2 eV": 8.6, "3 eV": 7.0, "5 eV": 6.2}, "colour_CIELAB": {"L*": 71, "a*": -9, "b*": 1, "C*": 10}, "sunlight_absorbed_by_an_opaque_piece_percent": 41, "daylight_through_a_10_nm_film_percent": 34, "absorption_of_a_small_sphere_in_water_um2_per_um3": {"400 to 700 nm": 21, "700 to 1350 nm": 11}, "mean_interband_ε2_from_800_to_2500_nm": 2.4}, "ground_state": {"method": "r²SCAN", "program": "dft", "energy_above_hull_meV_per_atom": 74, "magnetic_order": "none"}, "notes_on_the_results": {"notes": ["The mean ε₁ first rises through zero at 1.81 eV, but with an ε₂ of 7.8 that is too damped to count as a plasmon. The lowest zero that is sharp, or has little loss, is the plasmon at 14.47 eV.", "Up to 8 eV, the mean ε₂ of the transitions between bands has local peaks of 14 at 2.3 eV, 16 at 3.7 eV and 20 at 5.4 eV. It is already over 1 at 0.3 eV, the lowest energy that is looked at, so no onset is given. But it falls under 1 higher up. Counting only energies below 5 eV, it stays there longest from 0.54 eV, and that stretch ends at 0.92 eV. A clear window, in which it stays under 1 just above the plasmon, is looked for only where the plasmon lies under 5 eV.", "Between 0.5 and 5 eV, a small sphere of it in water absorbs with its most prominent peak at 4.52 eV, where its cross-section for each volume is 49 μm² per μm³ and ε is 0.60 + 7.6i. The sphere's plasmon needs ε₁ near −3.5 and a small ε₂."]}, "run_times": {"this_property": ["r²SCAN single point with independent-particle optics (4 atoms, 10×10×10 k-mesh, 60 bands, k·p interpolation between the k-points): 34 s on 4 vCPUs (AMD EPYC)."]}}